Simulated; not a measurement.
{"formula": "Pt9ZnSb2", "space_group": "P4/mmm", "property": "optical response and colour of a metal", "method": {"name": "r²SCAN", "program": "dft", "known_error": "In our tests on 21 metals, its reflectance near 633 nm missed the measured one by 4 percentage points in the median, but by 19 to 28 in copper, TiN and AuAl₂, and in an earlier test by 38 in VN."}, "notes": ["The spectrum is that of independent particles, without local fields or spin–orbit coupling. The free electrons' damping isn't calculated, but taken as 0.1 eV. The transitions between bands are smeared by 0.1 eV, and their lifetimes, which would smooth peaks and dips, are left out.", "A reflectance is a flat surface's at normal incidence, and the colour is that of its mirror reflection in daylight. They and ε are means over polarisations. The film is free-standing and has that mean ε, and the sunlight is AM1.5G. The sphere is far smaller than the wavelength, and a value for a range is a mean over photon energy.", "The lowest plasmon is taken as the first energy at which ε₁ rises through zero with an ε₂ under 2, or under 5 if that zero is sharp. The strongest peak of energy loss can lie far higher. Over 8 eV ε₁ often grazes zero, so the plasmon can be many eV wide, and another zero could have counted. Its energy hasn't been tested against measurement."], "values": {"unscreened_plasma_energy_of_free_electrons_eV": 2.33, "least_unscreened_plasma_energy_over_polarisations_eV": 1.99, "polarisation_of_plasmon_and_onset": "across c", "lowest_plasmon_eV": 22.29, "interband_onset_eV": null, "reflectance_percent": {"450 nm": 61, "550 nm": 63, "633 nm": 59, "650 nm": 59}, "permittivity_at_633_nm": {"ε1": 15, "ε2": 37}, "interband_ε2": {"0.5 eV": 23, "0.75 eV": 23, "1 eV": 22, "1.25 eV": 22, "1.5 eV": 34, "2 eV": 37, "3 eV": 24, "5 eV": 7.7}, "colour_CIELAB": {"L*": 83, "a*": -3, "b*": 1, "C*": 3}, "sunlight_absorbed_by_an_opaque_piece_percent": 42, "daylight_through_a_10_nm_film_percent": 10, "width_of_hyperbolic_range_eV": 0.0, "absorption_of_a_small_sphere_in_water_um2_per_um3": {"400 to 700 nm": 8.1, "700 to 1350 nm": 2.2}, "mean_interband_ε2_from_800_to_2500_nm": 24}, "structure": {"cell": {"a": 3.998, "c": 12.009}, "sites": [["Pt", "1a", 0, 0, 0], ["Pt", "2e", 0, 0.5, 0.5], ["Pt", "2g", 0, 0, 0.3349], ["Pt", "4i", 0, 0.5, 0.1591], ["Zn", "1c", 0.5, 0.5, 0], ["Sb", "2h", 0.5, 0.5, 0.3189]], "relaxed_in": "r²SCAN", "starting_structure": "a calculated one from the Alexandria database"}, "ground_state": {"method": "r²SCAN", "program": "dft", "energy_above_hull_meV_per_atom": 51, "magnetic_order": "none"}, "notes_on_the_results": {"notes": ["The free electrons' plasma energy is 2.33 eV (2.5 across c and 2.0 along c). The plasmon is given for light polarised across c, where the crystal conducts best. That polarisation's ε₁ first rises through zero at 0.33 eV, but with an ε₂ of 33 that is too damped to count as a plasmon. The lowest zero that is sharp, or has little loss, is the plasmon at 22.29 eV.", "Up to 8 eV, the mean ε₂ of the transitions between bands has a local peak of 42 at 2.2 eV. For light polarised across c, the ε₂ of the transitions between bands is already over 1 at 0.3 eV, the lowest energy that is looked at, so no onset is given. A clear window, in which it stays under 1 just above the plasmon, is looked for only where the plasmon lies under 5 eV.", "At 633 nm, depending on the polarisation, it reflects 60% across c and 57% along c, a contrast of 3 points.", "The absorption of a small sphere of it in water has no strong, clear peak between 0.5 and 5 eV, but rises to 63 μm² per μm³ by 5 eV. The sphere's plasmon needs ε₁ near −3.5 and a small ε₂.", "From 6.30 eV to 6.51 eV, ε₁ is negative for one polarisation and positive for another, and that is the widest of several such stretches. But to count as hyperbolic it has to be larger in size than ε₂ in both, and no such range is 0.05 eV wide. Within that stretch it comes nearest at 6.34 eV, where ε is 0.27 + 7.9i across c and −0.34 + 8.7i along c."]}, "run_times": {"this_property": ["r²SCAN single point with independent-particle optics (12 atoms, 324 k-points, 162-point k-mesh for the optics, 207 bands, k·p interpolation between the k-points): 2.7 min on 4 vCPUs (AMD EPYC)."]}}